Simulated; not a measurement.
{"formula": "Sc2Pt2Ga3Sn", "space_group": "Cm", "property": "relaxed structure and formation energy", "method": {"name": "r²SCAN", "program": "dft", "known_error": "On alloys and other crystals with few anions or none in our tests, it missed measured formation enthalpies by 0.05 eV per atom and volumes by 1.5% on average. Its competing phases and elements may have used any of our builds. Put on one zero, their energies agreed within 0.13 meV per atom in nine of ten, but about one magnetic run in fifty ended in another state."}, "notes": ["A learned potential took the relaxation's first steps, and DFT finished it. No distortion of lower symmetry was looked for, except any that an order of spins or orbitals brings, so the crystal may be unstable against one.", "The values with spin–orbit coupling rest on a further run, with no atom moved. All the others leave it out.", "The hull is built from a list of measured and predicted phases of these elements, in the same method. Most of those were relaxed by a learned potential and then loosely by DFT, which in a few left the potential's cell as it was.", "In our tests the cohesive energies of 22 transition metals missed by 0.4 eV per atom on average, and a compound carries its elements' errors in proportion.", "The states at the Fermi level are averaged over about 0.1 eV.", "A label such as Sc1 counts that element's sites, in the structure's order.", "Our list of phases has no other structure of this formula, so none was compared.", "r²SCAN puts grey tin, the reference for Sn, about 0.1 eV per atom too far below white tin, the metal (against the real difference in Mehl et al., arXiv:2010.07168). So a metal's formation energy can be about 0.1 eV too high for each Sn atom, as our fit to measured intermetallics also finds, with a wide scatter. That changes its energy above the hull only where elemental Sn is a competing phase."], "values": {"formation_energy_eV_per_atom": -0.884, "energy_above_hull_meV_per_atom": 39, "cohesive_energy_eV_per_atom": 4.78, "band_gap_eV": 0.0, "states_at_fermi_level_per_eV_per_atom": 0.25, "unenhanced_sommerfeld_coefficient_mJ_per_K2_per_mol_of_atoms": 0.59, "density_g_per_cm3": 9.43, "volume_Å3_per_atom": 17.79, "magnetic_order": "none", "formation_energy_with_spin_orbit_eV_per_atom": -0.875, "band_gap_with_spin_orbit_eV": 0.0, "states_at_fermi_level_with_spin_orbit_per_eV_per_atom": 0.25, "dimensions_of_bonding": 3, "is_polar": true, "nearest_neighbours_Å": {"Pt–Ga": 2.56, "Pt–Sn": 2.68, "Sc–Pt": 2.78}, "neighbours": {"Sc1": "4 Pt (1 at 2.78, 2 at 3.05 and 1 at 3.34 Å), 8 Ga at 2.83 to 3.41 Å, 2 Sn at 3.06 Å and 1 Sc at 3.55 Å", "Sc2": "3 Pt (1 at 2.89 and 2 at 2.97 Å), 7 Ga at 2.92 to 3.30 Å, 3 Sn (2 at 3.27 and 1 at 3.28 Å) and 1 Sc at 3.55 Å [1 more Pt at 3.43 Å]", "Pt1": "5 Ga (1 at 2.56, 2 at 2.59 and 2 at 2.61 Å), 1 Sn at 2.68 Å and 3 Sc (1 at 2.78 and 2 at 3.05 Å)", "Pt2": "4 Ga (1 at 2.56, 1 at 2.57 and 2 at 2.61 Å), 2 Sn at 2.74 Å and 4 Sc (1 at 2.89, 2 at 2.97 and 1 at 3.34 Å)", "Ga1": "3 Pt (1 at 2.56 and 2 at 2.61 Å), 1 Ga at 2.60 Å, 1 Sn at 2.79 Å and 5 Sc (2 at 2.83, 1 at 3.12 and 2 at 3.30 Å) [2 more Ga at 3.29 Å]", "Ga2": "3 Pt (1 at 2.56 and 2 at 2.59 Å), 2 Ga at 2.60 and 2.68 Å and 5 Sc (2 at 2.92, 1 at 3.13 and 2 at 3.19 Å)", "Ga3": "3 Pt (1 at 2.57 and 2 at 2.61 Å), 1 Ga at 2.68 Å, 3 Sn (1 at 2.71 and 2 at 3.22 Å) and 5 Sc (2 at 3.05, 1 at 3.15 and 2 at 3.41 Å)", "Sn": "3 Pt (1 at 2.68 and 2 at 2.74 Å), 4 Ga (1 at 2.71, 1 at 2.79 and 2 at 3.22 Å) and 5 Sc (2 at 3.06, 2 at 3.27 and 1 at 3.28 Å)"}, "shortest_distances_of_other_pairs_Å": {"Pt–Pt": 3.98}, "lowest_mixture_of_other_formulas": [{"formula": "ScPtGa2", "space_group": "Cmcm", "share_of_atoms": 0.75, "formation_energy_eV_per_atom": -0.954, "structure_is_by_analogy": true}, {"formula": "ScPtSn", "space_group": "F-43m", "share_of_atoms": 0.188, "formation_energy_eV_per_atom": -1.107, "structure_is_from": "OQMD"}, {"formula": "Sn", "share_of_atoms": 0.062}], "energy_above_that_mixture_meV_per_atom": 39}, "structure": {"cell": {"a": 9.916, "b": 4.266, "c": 6.73, "beta": 90.77}, "sites": [["Sc", "2a", 0, 0, 0], ["Sc", "2a", 0.164, 0, 0.5336], ["Pt", "2a", 0.28, 0, 0.0162], ["Pt", "2a", 0.8722, 0, 0.5379], ["Ga", "2a", 0.4499, 0, 0.7324], ["Ga", "2a", 0.7058, 0, 0.8251], ["Ga", "2a", 0.7228, 0, 0.2234], ["Sn", "2a", 0.4584, 0, 0.3185]], "relaxed_in": "r²SCAN", "before_relaxation": {"source": "a calculated one from the Open Quantum Materials Database", "space_group": "Cm", "cell": {"a": 9.996, "b": 4.303, "c": 6.761, "beta": 90.7}, "sites": [["Sc", "2a", 0, 0, 0], ["Sc", "2a", 0.1641, 0, 0.5302], ["Pt", "2a", 0.2793, 0, 0.014], ["Pt", "2a", 0.8736, 0, 0.535], ["Ga", "2a", 0.4505, 0, 0.7314], ["Ga", "2a", 0.7059, 0, 0.821], ["Ga", "2a", 0.7225, 0, 0.2217], ["Sn", "2a", 0.459, 0, 0.3153]]}}, "notes_on_the_results": {"notes": ["The formation energy is relative to hcp Sc (ferromagnetic in r²SCAN, unlike the real metal; the moments lower that metal by about 40 meV per Sc atom), fcc Pt, α-Ga and grey Sn.", "The ScPtSn in the mixture lies 28 meV per atom below a measured form, which is in space group P-62c (COD 7222598).", "No lower state came from starting with parallel spins."]}, "run_times": {"relaxation_and_ground_state": ["The learned potential PET-MAD, first guess at the structure, which DFT may not use (8 atoms): 10 s on 4 vCPUs (AMD EPYC).", "r²SCAN single point, 4 runs (8 atoms): from 15 s (240 k-points, light settings) to 37 s (240 k-points, spin-polarised, light settings) on 4 vCPUs (AMD EPYC), summing to 1.8 min.", "r²SCAN single point (8 atoms, 600 k-points): 15 s on 16 vCPUs (AMD EPYC).", "r²SCAN relaxation, 2 runs (8 atoms): 16 s (600 k-points, 4 steps) and 20 s (288 k-points, 6 steps) on 16 vCPUs (AMD EPYC).", "r²SCAN single point with band energies (8 atoms, 288 k-points, bands at 424 k-points): 21 s on 16 vCPUs (AMD EPYC).", "r²SCAN single point with density of states (8 atoms, 144 k-points, 1,152-point k-mesh for the density of states): 14 s on 16 vCPUs (AMD EPYC).", "r²SCAN+SOC single point with density of states (8 atoms, 144 k-points, 1,152-point k-mesh for the density of states): 43 s on 16 vCPUs (AMD EPYC).", "Together these used 42 vCPU-minutes."]}}